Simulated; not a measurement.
{"formula": "Sb2AsS2", "space_group": "C2/m", "property": "refractive index and optical absorption", "method": {"name": "r²SCAN+rVV10 by independent particles, moved to HSE06's gap, without excitons, local fields, phonons or spin–orbit coupling", "program": "dft", "known_error": "In our tests on 54 crystals with direct gaps over 1.2 eV, it missed the refractive index measured below the gap by 3% on average, while Abbe numbers were about a quarter too high, and absorption near the edge was often only half the measured."}, "notes": ["Local fields would lower the index and the absorption most for light polarised perpendicular to its layers. In our tests on four layered semiconductors, that index less the one within the layers was 0.2 to 0.6 too high, so a large birefringence may be half the real one, and a small one many times too small or of the wrong sign. If p, d or f levels of Sb form a band edge, spin–orbit coupling mixes them, which can brighten a weak or forbidden transition, though not one that parity forbids, and can shrink the spread between polarisations.", "Coordinates of k are in the reciprocal axes of the conventional cell."], "caution": "Some of these results are doubtful; see the notes after them.", "structure": {"cell": {"a": 10.886, "b": 3.95, "c": 12.747, "beta": 116.44}, "sites": [["Sb", "4i", 0.0499, 0, 0.3301], ["Sb", "4i", 0.1909, 0, 0.1011], ["As", "4i", 0.3949, 0, 0.5117], ["S", "4i", 0.2037, 0, 0.7369], ["S", "4i", 0.3996, 0, 0.0747]], "relaxed_in": "r²SCAN+rVV10", "starting_structure": "a measured one from the Crystallography Open Database"}, "values": {"refractive_index_at_long_wavelengths": 3.79, "electronic_permittivity": 14.4, "refractive_index_at_589_nm": 4.36, "refractive_index_at_589_nm_by_polarisation": {"along a": 3.68, "perpendicular to the ab plane": 4.48, "along b": 4.83}, "birefringence_at_long_wavelengths": 0.306, "birefringence_at_589_nm": 1.15, "abbe_number": null, "onset_of_direct_absorption_at_1_per_μm_eV": 0.9, "onset_above_band_gap_eV": 0.26, "onset_of_direct_absorption_at_10_per_μm_eV": 1.82, "direct_absorption_at_589_nm_per_μm": 17, "efficiency_of_an_ideal_solar_cell_0.5_μm_thick_by_direct_absorption_percent": 16.6}, "ground_state": {"method": "r²SCAN+rVV10", "program": "dft", "energy_above_hull_meV_per_atom": 0, "magnetic_order": "none"}, "notes_on_the_results": {"notes": ["Every transition is moved up by 0.28 eV, which makes the least direct gap 0.84 eV, as in HSE06. The band gap in HSE06 is 0.64 eV, and without phonons nothing is absorbed between the two.", "The transition across r²SCAN+rVV10's least direct gap, at a point near k = (0.96, 0, −0.06), is weak: its Kane energy 2|p|²/m is 0.48 eV, as a mean over polarisations. The first transition at that point whose mean Kane energy is 1 eV or more lies 0.84 eV higher.", "Some polarisation reaches 1 per μm at 0.85 eV, and at 1.52 eV all of them do, a spread of 0.67 eV.", "Up to 8 eV, the mean ε₂, smoothed, has peaks of 2.1 at 1.1 eV and 24 at 3.4 eV.", "Light of 589 nm lies above the direct gap, so the index there is the real part of a complex one, which we haven't tested and which can change fast with the wavelength. The mean index rises by 0.1969 from 656 to 486 nm, for an Abbe number of 17.1, which doesn't count, since the crystal absorbs at or near those wavelengths.", "Sunlight (AM1.5G) offers 61.1 mA/cm² above the band gap of 0.64 eV, of which a film 500 nm thick on a mirror, with no reflection at its front, absorbs 49.7. With only the radiative loss of a perfect absorber with that gap, a film's efficiency would be 16.6%.", "Spin–orbit coupling, which is left out, narrows the least direct gap by 0.11 eV, and may move the onsets by as much.", "The onsets share the error of HSE06's gap. In our tests on 27 semiconductors to which it gave under 1 eV, HSE06 missed the measured gap by 0.2 eV on average.", "The remaining notes are on the crystal's structure and ground state.", "In r²SCAN+rVV10, a gap as narrow as this crystal's is often half the real one, or less."]}, "run_times": {"this_property": ["HSE06 single point with band energies (10 atoms, 100 k-points, bands at 3 k-points): 39 min on 16 vCPUs (AMD EPYC).", "r²SCAN+rVV10 single point with independent-particle optics, 2 runs (10 atoms, 144 k-points): 22 s (1 k-point for the optics, 16 empty bands) and 12 min (46 empty bands) on 4 vCPUs (AMD EPYC).", "Together these used 11 vCPU-hours."]}}